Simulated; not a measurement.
{"material": "amorphous SiO₂/largely crystalline HfO₂ with an oxide layer of 50% B and 50% Bi", "family": "dipole layers between amorphous silica and largely crystalline hafnia", "design": {"dopant": "Bi", "codopant": "B", "share": 50}, "added_cations_1e14_per_cm2": {"B": 3.63, "Bi": 3.63}, "method": "Learned potentials made this structure. NEP89 quenched the two films, and PET-MAD relaxed them, and then, with every mass set to 25 u, melted the middle of the stack at 5000 K, held it at 3200 K for 4.5 ps, cooled it to 1400 K in 9 ps and then to 100 K, and relaxed it. r²SCAN at 500 eV (PAW, Γ point, dipole correction) then relaxed it for up to 12 steps, towards 0.12 eV/Å. Atoms tagged 0 stayed where the potentials put them, and those tagged 2 moved as one body. The undoped stacks' and crystalline oxides' values were calculated beforehand in the DFT code, with the same PAW files. A threshold shift is the vacuum step of a blank, which is the same stack with a layer of HfO₂, less this stack's.", "check_against_measurements": "This method missed its check: for six elements, differences between mean shifts were 0.32 V off, where 0.25 was allowed and predicting no change gives 0.44. That supports a large change's direction, and not its size. The other quantities are unchecked. No measured shift was compared for B. No measured shift was compared for Bi.", "limits": "There is no silicon channel, gate metal or fixed charge, and the layer was put at the interface by hand. The potentials have no explicit long-range electrostatics. PET-MAD's energies favour large dipoles more than r²SCAN's do, so it probably exaggerates differences between layers. The slab's free faces can set its gap. The melt's height is fixed by an assumed volume for each oxide, which the added thickness mostly repeats.", "note": "This is one small glass. Its step scatters from glass to glass by 0.6 to 1.2 V, depending on the layer, so only the mean of many is a prediction. A state's shares are as the DFT code divides it among the atoms, and another division would give other shares.", "zero_of_the_shifts": "The blank only adds HfO₂ to HfO₂, which should shift nothing, yet its vacuum step lies 0.26 ± 0.05 V from that of the stack with no layer, for an unknown cause. So the zero of these shifts is unsure by about that much, and those from the blank were mostly more negative than the measured ones.", "threshold_shift_of_all_cells_V": {"mean": -0.601, "standard_error": 0.066, "cells": 128, "mean_from_the_stack_with_no_layer": -0.336}, "r2SCAN": {"vacuum_step_hafnia_less_silica_eV": -2.042, "slab_gap_eV": 3.344, "highest_filled_state_shares": {"O": 0.95, "Si": 0.03, "Hf": 0.0, "Bi": 0.01, "B": 0.0}, "lowest_empty_state_shares": {"O": 0.4, "Si": 0.02, "Hf": 0.11, "Bi": 0.47, "B": 0.0}, "threshold_shift_V": 0.22, "largest_force_left_eV_per_angstrom": 0.504, "dopants": {"B": {"effective_coordination_number": 2.92, "oxygen_bond_angstrom": 1.367, "share_of_its_oxygens_on_Si": 0.36, "share_of_its_oxygens_on_Hf": 0.64}, "Bi": {"effective_coordination_number": 3.84, "oxygen_bond_angstrom": 2.257, "share_of_its_oxygens_on_Si": 0.69, "share_of_its_oxygens_on_Hf": 0.5}}, "Si_O_Si_bridges": 39, "oxygens_on_one_Si": 18, "O_O_bonds": 0}, "structure_from_the_learned_potentials": {"cell_angstrom": [10.5, 10.5, 29.0], "elements": "O O Si O O O O O O Si Si Si Si O O Si O Si O O O Si Si O O Si O O Si O O O O Si O Si Si O O Si O O O O O O O O Si O O O Si O O O O Si Si Si Si O Si Si O O O O O Si O O Hf O O Hf O Hf Hf O O O Hf Hf O O Hf O Hf O Hf O O O Hf O Hf O O O O O Hf O O O O O O O O O O O O O O O O Hf O O Hf Hf O O O Hf O O Hf Hf O O O Hf O O Hf Hf O Hf Hf Hf Bi O O O O B O Bi Bi Bi O B O B O O B O O O", "tags": "11001001010010001110111011101010100111100110100101100101011000010011101021212121212121112222221211111221222211121111211111121122221122221221212211111111111111111111", "positions_angstrom": [[0.263, 5.325, 10.01], [4.34, 8.54, 9.977], [0.344, 5.976, 6.25], [9.718, 9.804, 5.438], [2.179, 2.352, 9.902], [4.152, 6.838, 7.937], [7.251, 0.693, 5.323], [9.528, 9.387, 9.706], [0.529, 8.757, 7.557], [6.914, 10.348, 11.342], [0.458, 9.596, 8.929], [3.5, 6.407, 6.51], [7.765, 5.872, 14.128], [6.832, 5.11, 6.8], [0.654, 3.058, 7.981], [5.507, 4.121, 6.668], [6.888, 0.05, 9.755], [9.359, 8.782, 11.198], [8.147, 5.743, 9.182], [6.113, 8.684, 7.942], [1.32, 3.639, 14.402], [4.711, 4.025, 9.705], [9.238, 5.723, 10.41], [4.323, 5.068, 6.053], [2.536, 8.423, 14.94], [3.93, 8.8, 14.196], [3.384, 4.95, 9.79], [5.189, 3.599, 8.176], [0.719, 2.082, 9.309], [5.562, 2.706, 5.796], [5.049, 7.811, 14.884], [8.28, 10.356, 7.526], [7.404, 1.174, 12.159], [6.818, 10.139, 8.209], [4.544, 0.043, 5.406], [2.241, 2.327, 14.013], [3.222, 1.912, 11.036], [5.458, 10.044, 11.88], [3.19, 0.282, 11.035], [5.759, 1.071, 5.96], [3.595, 9.379, 7.557], [6.982, 6.275, 15.5], [5.926, 4.781, 10.519], [9.48, 6.137, 7.179], [1.255, 1.048, 13.934], [8.721, 3.647, 7.53], [3.735, 7.748, 5.548], [1.493, 8.655, 9.839], [0.486, 8.895, 5.923], [10.228, 2.043, 10.597], [9.462, 7.166, 11.151], [1.92, 6.02, 6.727], [4.563, 8.34, 8.361], [8.482, 4.671, 11.413], [1.916, 9.595, 5.478], [6.721, 5.836, 12.876], [0.292, 7.362, 5.353], [4.072, 9.459, 11.32], [6.889, 4.605, 11.795], [8.717, 0.44, 6.054], [3.476, 9.358, 5.928], [0.119, 4.393, 5.771], [10.071, 3.192, 6.765], [1.777, 5.107, 14.935], [9.642, 1.796, 6.053], [0.574, 0.648, 8.553], [3.59, 8.551, 12.581], [2.888, 2.493, 12.514], [4.587, 2.59, 10.503], [8.234, 5.179, 7.667], [7.848, 9.098, 11.692], [5.866, 0.78, 7.556], [6.559, 5.94, 22.151], [9.927, 5.527, 19.964], [4.81, 7.054, 21.86], [4.554, 2.743, 19.861], [6.557, 4.567, 23.623], [4.962, 10.227, 18.954], [1.311, 3.276, 23.251], [8.302, 4.65, 17.537], [3.061, 4.567, 23.622], [4.386, 10.305, 14.53], [8.31, 8.527, 23.247], [6.588, 8.155, 16.442], [1.312, 9.782, 21.664], [6.164, 8.757, 19.671], [8.195, 4.785, 19.443], [7.909, 7.708, 17.869], [3.058, 5.94, 22.148], [3.059, 9.817, 23.623], [10.06, 0.694, 22.147], [10.06, 4.57, 23.624], [3.06, 2.126, 23.677], [6.56, 7.376, 23.676], [1.411, 8.882, 19.635], [1.311, 4.531, 21.667], [1.511, 9.216, 16.342], [8.962, 6.942, 13.909], [3.146, 6.118, 19.94], [8.509, 2.445, 19.296], [10.13, 10.23, 16.386], [8.308, 4.532, 21.668], [8.31, 3.276, 23.25], [2.895, 3.474, 19.139], [10.06, 2.128, 23.675], [3.059, 7.376, 23.673], [4.81, 1.805, 21.86], [10.06, 7.379, 23.675], [6.473, 3.28, 12.62], [0.896, 0.181, 18.957], [1.427, 7.982, 17.847], [8.308, 9.781, 21.663], [6.455, 3.389, 19.582], [3.578, 8.794, 19.361], [5.11, 6.96, 17.534], [5.608, 9.961, 17.081], [8.309, 7.056, 21.859], [3.358, 0.954, 20.033], [10.159, 8.227, 20.068], [4.983, 1.284, 15.743], [4.56, 1.713, 18.072], [6.622, 6.036, 20.021], [7.616, 3.576, 16.051], [6.559, 0.691, 22.15], [10.325, 9.603, 12.22], [8.045, 9.238, 15.542], [10.059, 9.82, 23.616], [1.311, 8.526, 23.247], [4.809, 9.778, 21.666], [1.311, 1.808, 21.86], [9.57, 1.21, 17.855], [4.879, 7.124, 19.449], [4.811, 4.529, 21.665], [6.56, 2.126, 23.676], [6.56, 9.817, 23.622], [4.81, 8.524, 23.249], [3.052, 5.598, 14.078], [8.309, 1.807, 21.859], [3.059, 0.691, 22.151], [2.267, 1.569, 18.272], [1.309, 7.056, 21.858], [8.273, 8.594, 19.57], [10.059, 5.942, 22.151], [4.811, 3.275, 23.249], [10.044, 1.176, 12.582], [0.501, 6.099, 14.796], [8.341, 4.385, 14.402], [2.336, 5.134, 16.508], [8.588, 10.313, 18.834], [6.713, 2.017, 13.062], [2.721, 0.174, 16.953], [4.591, 5.608, 15.605], [1.547, 5.156, 18.683], [1.996, 6.504, 10.452], [6.404, 1.623, 14.31], [9.346, 9.28, 15.734], [0.624, 2.548, 17.828], [10.084, 7.061, 14.648], [8.386, 1.852, 16.472], [5.691, 3.35, 16.188], [7.208, 2.218, 19.585], [6.434, 1.095, 19.948], [10.265, 8.268, 15.33], [3.382, 2.278, 15.161]]}, "structure_after_r2SCAN": {"cell_angstrom": [10.5, 10.5, 29.0], "elements": "O O Si O O O O O O Si Si Si Si O O Si O Si O O O Si Si O O Si O O Si O O O O Si O Si Si O O Si O O O O O O O O Si O O O Si O O O O Si Si Si Si O Si Si O O O O O Si O O Hf O O Hf O Hf Hf O O O Hf Hf O O Hf O Hf O Hf O O O Hf O Hf O O O O O Hf O O O O O O O O O O O O O O O O Hf O O Hf Hf O O O Hf O O Hf Hf O O O Hf O O Hf Hf O Hf Hf Hf Bi O O O O B O Bi Bi Bi O B O B O O B O O O", "tags": "11001001010010001110111011101010100111100110100101100101011000010011101021212121212121112222221211111221222211121111211111121122221122221221212211111111111111111111", "positions_angstrom": [[0.277, 5.302, 9.971], [4.327, 8.564, 9.945], [0.344, 5.976, 6.25], [9.718, 9.804, 5.438], [1.876, 2.409, 10.14], [4.152, 6.838, 7.937], [7.251, 0.693, 5.323], [9.485, 9.378, 9.634], [0.529, 8.757, 7.557], [6.832, 10.202, 11.307], [0.458, 9.596, 8.929], [3.5, 6.407, 6.51], [7.522, 5.891, 13.893], [6.832, 5.11, 6.8], [0.654, 3.058, 7.981], [5.507, 4.121, 6.668], [6.854, 0.07, 9.757], [9.27, 8.781, 11.11], [8.159, 5.801, 9.162], [6.113, 8.684, 7.942], [0.962, 3.542, 14.195], [4.619, 4.049, 9.653], [9.274, 5.764, 10.362], [4.323, 5.068, 6.053], [2.415, 8.333, 14.719], [3.726, 8.891, 13.95], [3.312, 4.987, 9.727], [5.189, 3.599, 8.176], [0.568, 2.089, 9.296], [5.562, 2.706, 5.796], [4.994, 8.043, 14.464], [8.28, 10.356, 7.526], [7.468, 0.926, 12.236], [6.818, 10.139, 8.209], [4.544, 0.043, 5.406], [1.914, 2.202, 14.108], [3.042, 1.962, 11.115], [5.345, 10.079, 11.838], [3.114, 0.367, 10.912], [5.759, 1.071, 5.96], [3.595, 9.379, 7.557], [6.69, 6.251, 15.237], [5.911, 4.763, 10.343], [9.48, 6.137, 7.179], [1.045, 0.836, 14.191], [8.721, 3.647, 7.53], [3.735, 7.748, 5.548], [1.474, 8.715, 9.885], [0.486, 8.895, 5.923], [9.908, 2.003, 10.422], [9.583, 7.193, 11.113], [1.92, 6.02, 6.727], [4.563, 8.34, 8.361], [8.484, 4.748, 11.366], [1.916, 9.595, 5.478], [6.474, 5.742, 12.66], [0.292, 7.362, 5.353], [3.956, 9.536, 11.189], [6.877, 4.567, 11.593], [8.717, 0.44, 6.054], [3.476, 9.358, 5.928], [0.119, 4.393, 5.771], [10.071, 3.192, 6.765], [1.44, 5.086, 14.53], [9.642, 1.796, 6.053], [0.574, 0.648, 8.553], [3.352, 8.621, 12.368], [2.691, 2.304, 12.67], [4.366, 2.706, 10.579], [8.234, 5.179, 7.667], [7.691, 8.872, 11.513], [5.866, 0.78, 7.556], [6.215, 6.07, 21.654], [9.602, 5.689, 19.501], [4.467, 7.184, 21.364], [4.247, 2.879, 19.39], [6.214, 4.697, 23.127], [4.481, 10.331, 18.447], [0.968, 3.406, 22.755], [8.084, 4.735, 17.119], [2.717, 4.698, 23.125], [3.894, 10.47, 14.299], [7.967, 8.657, 22.75], [6.339, 8.213, 16.096], [0.969, 9.912, 21.168], [5.78, 8.902, 19.108], [7.862, 4.949, 18.99], [7.646, 7.704, 17.524], [2.715, 6.07, 21.652], [2.716, 9.947, 23.126], [9.716, 0.824, 21.65], [9.716, 4.7, 23.127], [2.717, 2.256, 23.181], [6.217, 7.506, 23.179], [1.052, 9.199, 18.992], [0.968, 4.661, 21.171], [1.303, 9.568, 15.704], [8.652, 7.003, 13.644], [2.82, 6.167, 19.452], [8.22, 2.564, 18.862], [9.758, 10.359, 15.937], [7.965, 4.662, 21.172], [7.967, 3.406, 22.754], [2.573, 3.595, 18.613], [9.717, 2.258, 23.179], [2.716, 7.506, 23.177], [4.467, 1.935, 21.364], [9.717, 7.509, 23.178], [6.63, 3.104, 12.213], [0.546, 0.549, 18.44], [0.97, 8.362, 17.235], [7.965, 9.911, 21.166], [6.155, 3.517, 19.097], [3.168, 8.851, 19.009], [4.765, 7.057, 17.089], [5.407, 10.116, 16.627], [7.966, 7.186, 21.363], [3.042, 1.13, 19.506], [9.871, 8.432, 19.583], [4.744, 1.312, 15.514], [4.379, 1.88, 17.605], [6.26, 6.165, 19.555], [7.214, 3.723, 15.72], [6.216, 0.821, 21.654], [10.046, 9.768, 12.16], [7.787, 9.205, 15.129], [9.716, 9.95, 23.12], [0.968, 8.657, 22.751], [4.466, 9.908, 21.17], [0.968, 1.938, 21.364], [9.229, 1.355, 17.372], [4.525, 7.252, 18.997], [4.467, 4.659, 21.169], [6.217, 2.256, 23.18], [6.217, 9.948, 23.126], [4.467, 8.654, 22.753], [2.665, 5.468, 13.56], [7.966, 1.937, 21.363], [2.716, 0.821, 21.655], [1.998, 1.848, 17.566], [0.966, 7.186, 21.362], [7.966, 8.745, 19.145], [9.716, 6.072, 21.655], [4.467, 3.405, 22.752], [9.779, 1.322, 12.408], [0.2, 6.118, 14.398], [8.148, 4.414, 14.14], [2.069, 5.206, 16.068], [8.302, 10.43, 18.365], [6.645, 1.938, 12.861], [2.696, 0.012, 16.901], [4.238, 5.68, 15.175], [1.196, 5.288, 18.244], [1.97, 6.483, 10.517], [6.065, 1.699, 14.03], [9.089, 9.338, 15.302], [0.295, 2.706, 17.112], [9.833, 7.136, 14.288], [7.793, 1.936, 16.164], [5.242, 3.651, 15.692], [6.91, 2.337, 19.122], [6.115, 1.23, 19.483], [10.069, 8.391, 14.848], [2.859, 2.257, 15.444]]}, "run_times": ["melt and quench of 2 cells with the learned potential PET-MAD, 64 runs (164 atoms): 2,165 to 8,249 s each on 4 vCPUs (AMD EPYC, Intel Xeon).", "r²SCAN relaxation, 128 runs (164 atoms): 113 to 926 s each on 16 vCPUs (AMD EPYC, Intel Xeon).", "HSE06 single point, 4 runs (164 atoms): 850 to 1,168 s each on 16 vCPUs (Intel Xeon)."]}